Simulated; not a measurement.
{"formula": "C17H17ClIN3O", "space_group": "Cc", "property": "electric field gradients and quadrupole couplings", "method": {"name": "r²SCAN+rVV10", "program": "dft", "known_error": "In our tests on 74 crystals, 83 quadrupole couplings of various elements lay typically 10% from the measured ones, and within 25% four times in five, though small ones can be far off."}, "notes": ["The gradients are for atoms at rest. Vzz is the tensor's principal value of largest size. A coupling is the size of eQVzz/h, for the isotope's tabulated quadrupole moment Q (Stone, IAEA, INDC(NDS)-0833, 2021). A site's number counts its element's sites in the structure's order.", "Spin–orbit coupling is left out, which can move the gradients at and beside I. In our tests it moved some heavy elements' by next to nothing, and Bi's in Bi₂Se₃ by over half.", "Our tests had no ²H, and no ¹⁴N in a molecule. Where water or a CH₃, NH₃ or NH₄ group turns, a measured coupling is an average, and can be far smaller.", "The remaining notes are on the crystal's structure and ground state.", "In a crystal of molecules, the gap in r²SCAN+rVV10 was typically 35 to 45% narrower than by G₀W₀ in our tests.", "With spin–orbit coupling a gap in r²SCAN+rVV10 is usually too narrow, so it needn't be nearer the real one than the gap without."], "caution": "Some of these results are doubtful; see the notes after them.", "values": {"sites": {"C1": {"Vzz_1e21_V_per_m2": 2.05, "asymmetry": 0.3}, "C2": {"Vzz_1e21_V_per_m2": 4.34, "asymmetry": 0.29}, "C3": {"Vzz_1e21_V_per_m2": 2.54, "asymmetry": 0.11}, "C4": {"Vzz_1e21_V_per_m2": 3.18, "asymmetry": 0.12}, "C5": {"Vzz_1e21_V_per_m2": -3.59, "asymmetry": 0.61}, "C6": {"Vzz_1e21_V_per_m2": -2.82, "asymmetry": 0.1}, "C7": {"Vzz_1e21_V_per_m2": 2.6, "asymmetry": 0.22}, "C8": {"Vzz_1e21_V_per_m2": 2.64, "asymmetry": 0.24}, "C9": {"Vzz_1e21_V_per_m2": -2.26, "asymmetry": 0.02}, "C10": {"Vzz_1e21_V_per_m2": 4.34, "asymmetry": 0.06}, "C11": {"Vzz_1e21_V_per_m2": 3.03, "asymmetry": 0.04}, "C12": {"Vzz_1e21_V_per_m2": 3.73, "asymmetry": 0.46}, "C13": {"Vzz_1e21_V_per_m2": 2.89, "asymmetry": 0.01}, "C14": {"Vzz_1e21_V_per_m2": 2.11, "asymmetry": 0.85}, "C15": {"Vzz_1e21_V_per_m2": 2.16, "asymmetry": 0.3}, "C16": {"Vzz_1e21_V_per_m2": -3.72, "asymmetry": 0.29}, "C17": {"Vzz_1e21_V_per_m2": 3.06, "asymmetry": 0.08}, "H1": {"Vzz_1e21_V_per_m2": 2.9, "asymmetry": 0.09, "isotope": "2H", "quadrupole_coupling_size_MHz": 0.2, "highest_NQR_line_MHz": 0.155}, "H2": {"Vzz_1e21_V_per_m2": 2.56, "asymmetry": 0.08, "isotope": "2H", "quadrupole_coupling_size_MHz": 0.177, "highest_NQR_line_MHz": 0.136}, "H3": {"Vzz_1e21_V_per_m2": 2.98, "asymmetry": 0.07, "isotope": "2H", "quadrupole_coupling_size_MHz": 0.206, "highest_NQR_line_MHz": 0.158}, "H4": {"Vzz_1e21_V_per_m2": 2.88, "asymmetry": 0.06, "isotope": "2H", "quadrupole_coupling_size_MHz": 0.199, "highest_NQR_line_MHz": 0.152}, "H5": {"Vzz_1e21_V_per_m2": 2.64, "asymmetry": 0.08, "isotope": "2H", "quadrupole_coupling_size_MHz": 0.182, "highest_NQR_line_MHz": 0.14}, "H6": {"Vzz_1e21_V_per_m2": 2.83, "asymmetry": 0.08, "isotope": "2H", "quadrupole_coupling_size_MHz": 0.195, "highest_NQR_line_MHz": 0.15}, "H7": {"Vzz_1e21_V_per_m2": 2.85, "asymmetry": 0.06, "isotope": "2H", "quadrupole_coupling_size_MHz": 0.197, "highest_NQR_line_MHz": 0.151}, "H8": {"Vzz_1e21_V_per_m2": 2.77, "asymmetry": 0.07, "isotope": "2H", "quadrupole_coupling_size_MHz": 0.191, "highest_NQR_line_MHz": 0.147}, "H9": {"Vzz_1e21_V_per_m2": 2.66, "asymmetry": 0.07, "isotope": "2H", "quadrupole_coupling_size_MHz": 0.184, "highest_NQR_line_MHz": 0.141}, "H10": {"Vzz_1e21_V_per_m2": 2.5, "asymmetry": 0.09, "isotope": "2H", "quadrupole_coupling_size_MHz": 0.173, "highest_NQR_line_MHz": 0.134}, "H11": {"Vzz_1e21_V_per_m2": 2.87, "asymmetry": 0.07, "isotope": "2H", "quadrupole_coupling_size_MHz": 0.199, "highest_NQR_line_MHz": 0.152}, "H12": {"Vzz_1e21_V_per_m2": 2.72, "asymmetry": 0.08, "isotope": "2H", "quadrupole_coupling_size_MHz": 0.188, "highest_NQR_line_MHz": 0.145}, "H13": {"Vzz_1e21_V_per_m2": 2.77, "asymmetry": 0.08, "isotope": "2H", "quadrupole_coupling_size_MHz": 0.191, "highest_NQR_line_MHz": 0.147}, "H14": {"Vzz_1e21_V_per_m2": 2.8, "asymmetry": 0.08, "isotope": "2H", "quadrupole_coupling_size_MHz": 0.193, "highest_NQR_line_MHz": 0.149}, "H15": {"Vzz_1e21_V_per_m2": 2.51, "asymmetry": 0.08, "isotope": "2H", "quadrupole_coupling_size_MHz": 0.174, "highest_NQR_line_MHz": 0.134}, "H16": {"Vzz_1e21_V_per_m2": 2.82, "asymmetry": 0.06, "isotope": "2H", "quadrupole_coupling_size_MHz": 0.195, "highest_NQR_line_MHz": 0.149}, "H17": {"Vzz_1e21_V_per_m2": 2.48, "asymmetry": 0.1, "isotope": "2H", "quadrupole_coupling_size_MHz": 0.172, "highest_NQR_line_MHz": 0.133}, "O": {"Vzz_1e21_V_per_m2": 17.8, "asymmetry": 0.78, "isotope": "17O", "quadrupole_coupling_size_MHz": 11.0, "highest_NQR_line_MHz": 3.02}, "N1": {"Vzz_1e21_V_per_m2": 4.24, "asymmetry": 0.94, "isotope": "14N", "quadrupole_coupling_size_MHz": 2.1, "highest_NQR_line_MHz": 2.06}, "N2": {"Vzz_1e21_V_per_m2": 8.02, "asymmetry": 0.84, "isotope": "14N", "quadrupole_coupling_size_MHz": 3.97, "highest_NQR_line_MHz": 3.81}, "N3": {"Vzz_1e21_V_per_m2": -4.51, "asymmetry": 0.96, "isotope": "14N", "quadrupole_coupling_size_MHz": 2.23, "highest_NQR_line_MHz": 2.21}, "I": {"Vzz_1e21_V_per_m2": 2.13, "asymmetry": 0.56, "isotope": "127I", "quadrupole_coupling_size_MHz": 35.4, "highest_NQR_line_MHz": 10.1}, "Cl": {"Vzz_1e21_V_per_m2": 35.1, "asymmetry": 0.15, "Vzz_axis": "towards a neighbouring C", "isotope": "35Cl", "quadrupole_coupling_size_MHz": 69.3, "highest_NQR_line_MHz": 34.8}}}, "structure": {"cell": {"a": 11.208, "b": 18.67, "c": 9.362, "beta": 115.14}, "sites": [["C", "4a", 0.0236, 0.0182, 0.0144], ["C", "4a", -0.0042, 0.4213, 0.2898], ["C", "4a", 0.1035, 0.1342, 0.9802], ["C", "4a", 0.1148, 0.0601, 0.9875], ["C", "4a", 0.1231, 0.171, 0.4941], ["C", "4a", 0.16, 0.4576, 0.1843], ["C", "4a", 0.1713, 0.1768, 0.6569], ["C", "4a", 0.1941, 0.1362, 0.4238], ["C", "4a", 0.2428, 0.4187, 0.1403], ["C", "4a", 0.2839, 0.2874, 0.1335], ["C", "4a", 0.2924, 0.1463, 0.751], ["C", "4a", 0.3407, 0.4413, 0.0822], ["C", "4a", 0.3157, 0.1065, 0.5196], ["C", "4a", 0.3653, 0.1111, 0.6834], ["C", "4a", 0.4089, 0.3736, 0.528], ["C", "4a", 0.4213, 0.448, 0.5357], ["C", "4a", 0.5, 0.3327, 0.5], ["H", "4a", 0.0339, 0.0395, 0.5187], ["H", "4a", 0.0316, 0.3992, 0.4089], ["H", "4a", 0.1766, 0.1657, 0.9621], ["H", "4a", 0.1957, 0.0343, 0.9733], ["H", "4a", 0.1418, 0.4856, 0.6869], ["H", "4a", 0.116, 0.2068, 0.7077], ["H", "4a", 0.1552, 0.1322, 0.2966], ["H", "4a", 0.2621, 0.2412, 0.1885], ["H", "4a", 0.2453, 0.2808, 0.0057], ["H", "4a", 0.3211, 0.4148, 0.9695], ["H", "4a", 0.3291, 0.3491, 0.5468], ["H", "4a", 0.3329, 0.1507, 0.8787], ["H", "4a", 0.3899, 0.2957, 0.1842], ["H", "4a", 0.3722, 0.0809, 0.464], ["H", "4a", 0.4402, 0.4266, 0.169], ["H", "4a", 0.4911, 0.2747, 0.4957], ["H", "4a", 0.4902, 0.0202, 0.7963], ["O", "4a", 0.3274, 0.4835, 0.5647], ["N", "4a", 0.0961, 0.4082, 0.2314], ["N", "4a", 0.1319, 0.3421, 0.2198], ["N", "4a", 0.2213, 0.3496, 0.1646], ["I", "4a", 0.0168, 0.3654, 0.7341], ["Cl", "4a", -0.0298, 0.2081, 0.3778]], "relaxed_in": "r²SCAN+rVV10", "starting_structure": "a measured one from the Crystallography Open Database"}, "ground_state": {"method": "r²SCAN+rVV10", "program": "dft", "energy_above_hull_meV_per_atom": 277, "magnetic_order": "none"}, "notes_on_the_results": {"notes": ["By Löwdin's projections, Cl's p orbital along the axis of Vzz holds 1.27 electrons, and the two across it 1.94 each on average. These counts move charge from anions to cations, so they compare only between sites with like neighbours, and to about 0.03 electron. In our tests such counts followed large changes of a gradient, but not always those of about 10%.", "Where the asymmetry is near 1, Vzz's sign and axis say little.", "The remaining notes are on the crystal's structure and ground state.", "The crystal's relaxation moved far from the starting structure.", "Its volume ends 6% smaller than in the measured structure from which it began. The calculation leaves out thermal and zero-point expansion."]}, "run_times": {"this_property": ["r²SCAN+rVV10 single point with electric field gradients (80 atoms, 48 k-points): 71 s on 16 vCPUs (Intel Xeon).", "r²SCAN+rVV10 single point (80 atoms, 48 k-points): 62 s on 16 vCPUs (AMD EPYC).", "Together these used 35 vCPU-minutes."]}}